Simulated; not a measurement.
{"formula": "PdV2Te6", "space_group": "C2/m", "property": "electric field gradients and quadrupole couplings", "method": {"name": "r²SCAN+rVV10", "program": "our DFT code", "known_error": "In our tests on 74 crystals, none a known magnet or with a U, 83 quadrupole couplings lay typically 10% from the measured ones, but small ones can be far off, and in four salts with nearly degenerate d orbitals Fe's Mössbauer splittings were mostly 1.6 to 3 times too large."}, "notes": ["The gradients are for atoms at rest. Vzz is the tensor's principal value of largest size. A coupling is the size of eQVzz/h, for the isotope's tabulated quadrupole moment Q (Stone, IAEA, INDC(NDS)-0833, 2021). A site's number counts its element's sites in the structure's order.", "Spin–orbit coupling is left out, which can move the gradients at and beside Te. In our tests it moved some heavy elements' by next to nothing, and Bi's in Bi₂Se₃ by over half.", "The gradient at Pd is what is left of large parts that cancel. In our repeats of gradients over 0.3 × 10²¹ V/m² that passed our other checks, our DFT code's and VASP's sizes differed by over a quarter at 3 of 36 sites of Pd and 12 of 55 of Pt.", "The gradients are those of the magnetic state, whose order, uneven filling of the orbitals or slight distortion can give a site a gradient or an asymmetry that the structure's symmetry forbids. Where it makes a site's atoms differ, the largest is given. An NQR line leaves out the hyperfine field of that order, which would split it.", "The remaining notes are on the crystal's structure and ground state.", "r²SCAN+rVV10 can give a metal moments that are too large, or that the real one lacks, and can choose the wrong order."], "caution": "Some of these results are doubtful; see the notes after them.", "structure": {"cell": {"a": 13.954, "b": 3.832, "c": 8.969, "beta": 102.98}, "sites": [["Pd", "2a", 0, 0, 0], ["V", "4i", 0.3142, 0, 0.6375], ["Te", "4i", 0.0416, 0, 0.3099], ["Te", "4i", 0.3204, 0, 0.3452], ["Te", "4i", 0.361, 0, 0.9504]], "relaxed_in": "r²SCAN+rVV10", "starting_structure": "a calculated one from the Alexandria database"}, "values": {"sites": {"Pd": {"Vzz_1e21_V_per_m2": -1.33, "asymmetry": 0.91, "isotope": "105Pd", "quadrupole_coupling_size_MHz": 21.3, "highest_NQR_line_MHz": 5.71}, "V": {"Vzz_1e21_V_per_m2": -1.21, "asymmetry": 0.42, "Vzz_axis": "at 81° to its shortest bond (to Te)", "isotope": "51V", "quadrupole_coupling_size_MHz": 1.53, "highest_NQR_line_MHz": 0.321}, "Te1": {"Vzz_1e21_V_per_m2": 33.7, "asymmetry": 0.38}, "Te2": {"Vzz_1e21_V_per_m2": -10.4, "asymmetry": 0.83}, "Te3": {"Vzz_1e21_V_per_m2": -29.9, "asymmetry": 0.12}}}, "ground_state": {"method": "r²SCAN+rVV10", "program": "our DFT code", "energy_above_hull_meV_per_atom": 70, "magnetic_order": "antiferromagnetic"}, "notes_on_the_results": {"notes": ["At V, a coarser mesh of k-points changes the gradient by 15%.", "By Löwdin's projections, V's d orbitals hold 3.89 electrons, and dxy + dx²−y² − (dxz + dyz)/2 − dz² is −0.07, with z along the axis of Vzz. These counts move charge from anions to cations, so they compare only between sites with like neighbours, and to about 0.03 electron. A positive imbalance makes Vzz more positive, but uneven p orbitals, which aren't counted, often outweigh it.", "At Pd, Te1, Te2 and Te3, a coarser mesh of k-points may change the gradient by up to a quarter, or by 0.04 × 10²¹ V/m² where it is small.", "Where the asymmetry is near 1, Vzz's sign and axis say little."]}, "run_times": {"this_property": ["Our DFT code, r²SCAN+rVV10 single point with electric field gradients, 2 runs (18 atoms, spin-polarised): 1.9 min (216 k-points) and 3.1 min (432 k-points) on 16 vCPUs (AMD EPYC).", "Our DFT code, r²SCAN+rVV10 single point (18 atoms, 216 k-points, spin-polarised): 2.5 min on 16 vCPUs (AMD EPYC).", "Together these used 2.0 vCPU-hours."]}}